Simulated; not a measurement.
{"formula": "Nb6FeRh", "space_group": "I4/mmm", "property": "relaxed structure and formation energy", "method": {"name": "r²SCAN", "program": "dft", "known_error": "On magnetic metals in our tests, it missed measured formation enthalpies by 0.08 eV per atom and volumes by 2% on average. Its competing phases and elements may have used any of our builds. Put on one zero, their energies agreed within 0.13 meV per atom in nine of ten, but about one magnetic run in fifty ended in another state."}, "notes": ["A learned potential took the relaxation's first steps, and DFT finished it. No distortion of lower symmetry was looked for, except any that an order of spins or orbitals brings, so the crystal may be unstable against one.", "The hull is built from a list of measured and predicted phases of these elements, in the same method. Most of those were relaxed by a learned potential and then loosely by DFT, which in a few left the potential's cell as it was.", "In our tests the cohesive energies of 22 transition metals missed by 0.4 eV per atom on average, and a compound carries its elements' errors in proportion.", "The states at the Fermi level are averaged over about 0.1 eV.", "A label such as Nb1 counts that element's sites, in the structure's order.", "The formation energy is relative to bcc Nb, ferromagnetic bcc Fe and fcc Rh.", "Our list of phases has no other structure of this formula, so none was compared.", "r²SCAN puts the magnetic metals Cr, Fe and Co too low in energy beside many of their compounds, so one that has been made can seem unstable, most of all where that element is among its competing phases. In our tests, the formation energies of CoSb, Co₂P, Zr₂Co, HfCo₂, FeGe, FeSi and Cr₃Si lay about 0.1 to 0.2 eV per atom above measured ones, but those of Pt's alloys with Cr or Fe (CrPt₃, FePt, FePt₃ and Fe₃Pt) lay about as far below.", "r²SCAN can give a metal moments that are too large, or that the real one lacks, and can choose the wrong order."], "structure": {"cell": {"a": 4.6, "c": 12.673}, "sites": [["Nb", "4e", 0, 0, 0.2481], ["Nb", "8g", 0, 0.5, 0.1223], ["Fe", "2a", 0, 0, 0], ["Rh", "2b", 0, 0, 0.5]], "relaxed_in": "r²SCAN", "before_relaxation": {"source": "a calculated one from the Alexandria database", "space_group": "I4/mmm", "cell": {"a": 4.607, "c": 12.779}, "sites": [["Nb", "4e", 0, 0, 0.2483], ["Nb", "8g", 0, 0.5, 0.1216], ["Fe", "2a", 0, 0, 0], ["Rh", "2b", 0, 0, 0.5]]}}, "values": {"formation_energy_eV_per_atom": -0.087, "energy_above_hull_meV_per_atom": 86, "cohesive_energy_eV_per_atom": 6.17, "band_gap_eV": 0.0, "states_at_fermi_level_per_eV_per_atom": 0.83, "unenhanced_sommerfeld_coefficient_mJ_per_K2_per_mol_of_atoms": 1.95, "density_g_per_cm3": 8.87, "volume_Å3_per_atom": 16.76, "magnetic_order": "antiferromagnetic", "kind_of_order_is_decided_in_this_method": true, "net_moment_μB_per_formula_unit": 0.0, "dimensions_of_bonding": 3, "is_polar": false, "nearest_neighbours_Å": {"Nb–Fe": 2.77, "Nb–Rh": 2.77, "Nb–Nb": 2.8}, "neighbours": {"Nb1": "12 Nb (4 at 2.80, 4 at 2.83 and 4 at 3.25 Å), 1 Fe at 3.14 Å and 1 Rh at 3.19 Å", "Nb2": "2 Fe at 2.77 Å, 2 Rh at 2.77 Å and 10 Nb at 2.80 to 3.25 Å", "Fe": "10 Nb (8 at 2.77 and 2 at 3.14 Å) and 4 Rh at 3.25 Å", "Rh": "10 Nb (8 at 2.77 and 2 at 3.19 Å) and 4 Fe at 3.25 Å"}, "lowest_mixture_of_other_formulas": [{"formula": "Nb8Rh", "space_group": "I4/mmm", "share_of_atoms": 0.482, "formation_energy_eV_per_atom": -0.157, "structure_is_from": "OQMD"}, {"formula": "Nb3Rh", "space_group": "Pm-3n", "share_of_atoms": 0.286, "formation_energy_eV_per_atom": -0.315, "structure_is_from": "the Materials Project"}, {"formula": "Nb6Fe7", "space_group": "R-3m", "share_of_atoms": 0.232, "formation_energy_eV_per_atom": -0.033, "structure_is_from": "the Materials Project"}], "energy_above_that_mixture_meV_per_atom": 86}, "run_times": {"relaxation_and_ground_state": ["The learned potential PET-OMat, first guess at the structure, which DFT may not use (8 atoms): 12 s on 4 vCPUs (AMD EPYC).", "r²SCAN single point, 7 runs: from 6 s (8 atoms, 243 k-points, light settings) to 87 s (8 atoms, 800 k-points, spin-polarised) on 4 vCPUs, summing to 3.1 min.", "r²SCAN single point, 3 runs (16 atoms, spin-polarised): from 10 s (128 k-points, light settings) to 30 s (144 k-points, light settings) on 16 vCPUs (Intel Xeon), summing to 55 s.", "r²SCAN relaxation, 2 runs (spin-polarised, 4 steps): 12 s (8 atoms, 256 k-points) and 36 s (16 atoms, 324 k-points) on 16 vCPUs.", "r²SCAN single point (16 atoms, 324 k-points, spin-polarised): 71 s on 16 vCPUs (AMD EPYC).", "r²SCAN relaxation (16 atoms, 324 k-points, spin-polarised, 4 steps): 8.5 min on 16 vCPUs (Intel Xeon).", "r²SCAN single point with band energies (16 atoms, 324 k-points, bands at 103 k-points, spin-polarised): 53 s on 16 vCPUs (Intel Xeon).", "Together these used 3.5 vCPU-hours."]}}